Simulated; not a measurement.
{"formula": "Tl3Pu2TiS6", "space_group": "C2/m", "property": "relaxed structure and formation energy", "method": {"name": "r²SCAN", "program": "dft", "known_error": "On compounds of Pa to Cm in our tests, with or without rVV10, it missed over 50 measured formation enthalpies by 0.07 to 0.08 eV per atom and 147 volumes by 2.2% on average."}, "notes": ["A learned potential took the relaxation's first steps, and DFT finished it. No distortion of lower symmetry was looked for, except any that an order of spins or orbitals brings, so the crystal may be unstable against one.", "The values with spin–orbit coupling rest on a further run, with no atom moved and the spins started along c. All the others leave it out. With Pa to Cm we haven't tested the coupling's effect on the formation energy against measurement, and it can differ much between functionals and between programs.", "The hull is built from a list of measured and predicted phases of these elements, in the same method. Most of those were relaxed by a learned potential and then loosely by DFT, which in a few left the potential's cell as it was.", "In our tests the cohesive energies of 22 transition metals missed by 0.4 eV per atom on average, and a compound carries its elements' errors in proportion.", "In our tests the cohesive energies of Th to Cm missed by up to 1 eV per atom.", "Without spin–orbit coupling, which lowers free atoms of Tl, Pb, Bi and Po, the cohesive energy is too high.", "The density takes Pu's mass number as 244.", "A label such as Tl1 counts that element's sites, in the structure's order.", "Our list of phases has no other structure of this formula, so none was compared.", "A partly filled 5f shell has several states in r²SCAN, and a calculation can end in one that is up to 0.1 eV per atom above the lowest, with another gap and another ranking of the magnetic orders.", "The moments on plutonium are the spins alone, without the orbital moment, which opposes the spin and is usually as large or larger. The real moments on plutonium, and their order, may be quite different, or they may vanish. With five 5f electrons plutonium's real moment is about 1 μB at most, and with six it is zero, so a larger spin here doesn't mean a larger real moment.", "Plutonium has no stable isotope, so this crystal is radioactive.", "r²SCAN can choose the wrong magnetic order, or give one to a crystal that really has none."], "caution": "Some of these results are doubtful; see the notes after them.", "structure": {"cell": {"a": 6.966, "b": 11.784, "c": 7.745, "beta": 106.36}, "sites": [["Tl", "2a", 0, 0, 0], ["Tl", "4g", 0, 0.33, 0], ["Pu", "4h", 0, 0.1679, 0.5], ["Ti", "2d", 0, 0.5, 0.5], ["S", "4i", 0.2621, 0, 0.6972], ["S", "8j", 0.2185, 0.3457, 0.6926]], "relaxed_in": "r²SCAN", "before_relaxation": {"source": "a calculated one from the Alexandria database", "space_group": "C2/m", "cell": {"a": 6.79, "b": 11.719, "c": 7.833, "beta": 106.67}, "sites": [["Tl", "2a", 0, 0, 0], ["Tl", "4g", 0, 0.3284, 0], ["Pu", "4h", 0, 0.1662, 0.5], ["Ti", "2d", 0, 0.5, 0.5], ["S", "4i", 0.2559, 0, 0.6957], ["S", "8j", 0.2175, 0.3457, 0.6892]]}}, "values": {"formation_energy_eV_per_atom": -1.396, "energy_above_hull_meV_per_atom": 40, "cohesive_energy_eV_per_atom": 4.32, "band_gap_eV": 0.32, "gap_is_direct": false, "least_direct_gap_eV": 0.35, "density_g_per_cm3": 7.3, "volume_Å3_per_atom": 25.42, "magnetic_order": "ferromagnetic", "kind_of_order_is_decided_in_this_method": false, "net_moment_μB_per_formula_unit": 11.0, "formation_energy_with_spin_orbit_eV_per_atom": -1.347, "band_gap_with_spin_orbit_eV": 0.26, "dimensions_of_bonding": 3, "is_polar": false, "nearest_neighbours_Å": {"Ti–S": 2.55, "Pu–S": 2.77, "Tl–S": 3.17}, "neighbours": {"Tl1": "6 S (4 at 3.19 and 2 at 3.35 Å)", "Tl2": "6 S (4 at 3.17 and 2 at 3.34 Å)", "Pu": "6 S (2 at 2.77, 2 at 2.78 and 2 at 2.83 Å) [PuS₆ octahedron, angles 79 to 97°]", "Ti": "6 S (2 at 2.55 and 4 at 2.56 Å) [TiS₆ octahedron]", "S1": "1 Ti at 2.55 Å, 2 Pu at 2.83 Å and 3 Tl (2 at 3.17 and 1 at 3.35 Å)", "S2": "1 Ti at 2.56 Å, 2 Pu at 2.77 and 2.78 Å and 3 Tl (1 at 3.17, 1 at 3.19 and 1 at 3.34 Å)"}, "shortest_distances_of_other_pairs_Å": {"Tl–Tl": 3.89, "Pu–Ti": 3.91, "Pu–Pu": 3.96}, "lowest_mixture_of_other_formulas": [{"formula": "TlPuS2", "space_group": "R-3m", "share_of_atoms": 0.667, "formation_energy_eV_per_atom": -1.547, "structure_is_from": "Alexandria"}, {"formula": "Tl4TiS4", "space_group": "P2_1/c", "share_of_atoms": 0.171, "formation_energy_eV_per_atom": -0.853, "structure_is_from": "the Materials Project"}, {"formula": "TlTi12S16", "space_group": "P1", "share_of_atoms": 0.11, "formation_energy_eV_per_atom": -1.619, "structure_is_by_analogy": true}, {"formula": "TlTi5S8", "space_group": "C2/m", "share_of_atoms": 0.053, "formation_energy_eV_per_atom": -1.527, "structure_is_from": "the Materials Project"}], "energy_above_that_mixture_meV_per_atom": 40}, "notes_on_the_results": {"notes": ["Through its 6 S, each Tl shares edges with 6 Tl, 4 Pu and 2 Ti, and corners with 4 Pu and 2 Ti. Through its 6 S, Pu shares edges with 6 Tl, 3 Pu and 3 Ti, and corners with 6 Tl. Through its 6 S, Ti shares edges with 6 Tl and 6 Pu, and corners with 6 Tl.", "The formation energy is relative to hcp Tl, distorted δ-Pu (not its usual form, antiferromagnetic in r²SCAN, unlike the real metal), ω-Ti (lower in r²SCAN than its usual form) and orthorhombic S₈.", "The magnetic order is undecided, since the lowest states are too close to rank with confidence.", "The band gap is indirect, from Γ to the zone-boundary point k = (0, 0, 0.5). Both edges of the gap belong to the majority spin. The least direct gap within one spin lies at Γ. r²SCAN puts the filled 5f levels of plutonium too high and the empty ones too low, so the real gap may be much wider than r²SCAN's. Here k is in the reciprocal axes of the conventional cell.", "Spin–orbit coupling changes the gap by at most a third, and on average narrows the direct gaps by under a third of the least one, so the bands are taken not to be inverted by it."]}, "run_times": {"relaxation_and_ground_state": ["The learned potential PET-OMat, first guess at the structure, which DFT may not use (12 atoms): 9 s on 4 vCPUs (Intel Xeon).", "r²SCAN single point, 7 runs (12 atoms, spin-polarised): from 65 s to 2.2 min (both of those: 45 k-points, light settings) on 4 vCPUs (Intel Xeon), summing to 13 min.", "r²SCAN single point, 13 runs (spin-polarised): from 19 s (24 atoms, 24 k-points, light settings) to 12 min (24 atoms, 32 k-points, light settings) on 16 vCPUs, summing to 37 min.", "r²SCAN relaxation, 5 runs (spin-polarised): from 1.9 min (12 atoms, 160 k-points, 2 steps) to 3.3 min (24 atoms, 80 k-points, 2 steps) on 16 vCPUs, summing to 13 min.", "r²SCAN single point with band energies, 3 runs (12 atoms, spin-polarised): from 16 s (45 k-points, bands at 17 k-points) to 2.4 min (160 k-points, bands at 114 k-points) on 16 vCPUs, summing to 4.8 min.", "r²SCAN+SOC single point with band energies, 2 runs (12 atoms, 45 k-points): 6.0 min (bands at 17 k-points) and 15 min (with a search for the band edges over many further k-points) on 16 vCPUs (Intel Xeon).", "Together these used 21 vCPU-hours."]}}